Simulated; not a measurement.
{"subject": "Diffusion of one Zn adatom on Pd(100)", "series": ["Adatoms on Pd(100), in which the adatom changes", "Zn adatoms on metals' fcc (100) faces, in which the substrate's metal changes"], "substrate": "The cell has Pd₈₀ and one adatom, in 10.96 × 10.96 Å at 90°, and is 23.2 Å high. It was cut from the fcc crystal (a = 3.875 Å in PBEsol), with close-packed rows along x, and its lowest 32 atoms are held. The clean slab was relaxed in each semilocal method, also from one random shake, which found nothing lower by over 0.02 eV. No other reconstruction was tried, whatever the real face does.", "method": {"PBEsol": "Plane-wave PAW in the DFT code, with a cutoff of 420 eV (the middle of a smooth one), 3 × 3 k-points centred on Γ, Gaussian smearing of 0.15 eV extrapolated to zero, and a dipole correction. Sites and saddles were run without spin, unless a test of each found a lower magnetic state. Each site and saddle is converged to 0.03 eV/Å on DFT's own forces, and each saddle's DFT curvature along its path is negative or nearly zero, unless a doubt says otherwise. Forces had an SCF tolerance of 1e-6 eV an atom, which is looser than the default. Each energy had the default, and the program's search for lower electronic states. In a magnetic slab that search keeps the order of the slab's moments.", "r²SCAN+rVV10": "Converged in the same way at its own lattice constant (+0.4%), with a cutoff of 450 eV. Its points began at PBEsol's, and it had no search of its own for other sites or paths.", "RPBE": "Converged in the same way at its own lattice constant (+2.7%), with a cutoff of 420 eV. Its points began at PBEsol's, and it had no search of its own for other sites or paths.", "search": "The learned potential PET-MAD-S v1.6.0, corrected to this case's 13 PBEsol points, proposed the structures. From 5 unlike places it found 1 site and traced 1 path between sites, and 2 exchanges with one surface atom, of which DFT followed the lowest if it came within about 0.6 eV of the hops. Every energy here is DFT's, but which sites a saddle joins, and the stability of each point in other directions, rest on that corrected potential.", "left_out": "The energies have no zero-point or thermal part, and no spin–orbit coupling. The cell is neutral, and the surface has no defects but those named."}, "known_errors": ["Against 87 measured barriers on flat faces, mostly of metals, r²SCAN+rVV10's median error is 26% (0.08 eV), more often too high than too low, which misses our mark of 20%. Between cases that share an adatom or a substrate and differ by over 0.1 eV, it has the right order in 169 of 186 pairs, with a mean error of 47% of the mean difference. The measurements have errors too, and those of different laboratories sometimes differ severalfold. On the 67 that all three have, the median errors are 25% in r²SCAN+rVV10, 26% in PBEsol and 19% in RPBE.", "Against 26 measured adsorption energies of metal atoms, nearly all on metals, r²SCAN+rVV10's median error is 26% (0.53 eV; always guessing the measured median gives 15%), and it binds too strongly in 21. That misses our mark of 10%.", "A harder search from other starts, begun on another potential, was made for 24 random cases of this sort. It changed none of 31 barriers by over 0.03 eV, and 2 more had a value in only one of the searches. Rearranged structures are only met by chance, and it met one over 0.1 eV below the usual search's lowest in 1 of those cases. In one its lowest site was 1.6 eV (20%) higher.", "In 15 random cases on flat metals, two more layers with a finer k-mesh and more vacuum changed barriers by a mean of 0.01 eV (2% of their mean size) and at most 0.03 eV, and adsorption energies by a mean of 0.04 eV (1% or less of their mean size) and at most 0.14 eV. In 1 case the larger cell gave no barrier. In one more the two cells' lowest sites were unlike structures, 2.8 eV apart.", "In 11 random cases on flat metals, a wider cell changed barriers by a mean of 0.01 eV (3% of their mean size) and at most 0.07 eV, and adsorption energies by a mean of 0.04 eV (1% of their mean size) and at most 0.11 eV. In one more the two cells' lowest sites were unlike structures, 1.1 eV apart."], "meanings": "An adsorption energy is from the clean slab and the free atom, and is negative where the atom binds. A barrier for hopping is the highest saddle on the lowest route that was found from the adatom's lowest site to a copy of it, less that site's energy. A structure counts as rearranged, and not as a site, if an atom of the slab has left its place, or if the adatom lies over 2 Å below where it would touch the slab from above (by covalent radii). In an exchange the adatom takes a surface atom's place, and that atom becomes the adatom. Its barrier also counts from the lowest site.", "doubts": ["Some of these results are doubtful; see the notes after them."], "energies_eV": {"barrier for hopping, in the easiest direction": {"PBEsol": 0.78, "r²SCAN+rVV10": 0.774, "RPBE": 0.611}, "barrier for exchange with a surface atom": {"PBEsol": 0.98, "r²SCAN+rVV10": 0.911, "RPBE": 0.762}, "adsorption energy": {"PBEsol": -2.718, "r²SCAN+rVV10": -2.789, "RPBE": -1.797}}, "agreement_between_methods": ["The barrier for hopping spans 0.169 eV among these 3 methods, or 23% of their mean size.", "The adsorption energy spans 0.992 eV among these 3 methods, or 41% of their mean size.", "Of the easiest hop and exchange, the easiest hop is lower in PBEsol, r²SCAN+rVV10 and RPBE.", "They agree on the sign of each energy that more than one of them gives."], "rates_per_second": {"about": "At 25, 100, 250 and 400 °C, for crossing one copy of that saddle from the site that its barrier counts from, by transition-state theory with no tunnelling or recrossing. Every method takes PBEsol's prefactors, which treat the adatom alone, on a held slab, as a quantum harmonic oscillator. The prefactors haven't been checked against measurements, and an error of 0.1 eV in a barrier changes a rate 49-fold at 25 °C and 5.6-fold at 400 °C.", "hopping, in the easiest direction": {"prefactor": "4.5e12, 4.5e12, 4.5e12, 4.5e12 (from vibrations of 4.4, 4.4 and 4.9 THz at the site, and 3.8 and 5.5 THz across the saddle)", "PBEsol": "3.0e-1, 1.3e2, 1.4e5, 6.5e6", "r²SCAN+rVV10": "3.8e-1, 1.6e2, 1.6e5, 7.2e6", "RPBE": "2.1e2, 2.5e4, 5.8e6, 1.2e8", "fastest_over_slowest": "7.2e2, 1.9e2, 42, 18"}, "exchange with a surface atom": {"prefactor": "4.5e12, 4.5e12, 4.5e12, 4.5e12 (assumed to be that for hopping in the easiest direction, so these rates may be tenfold off or more)", "PBEsol": "1.2e-4, 2.6e-1, 1.6e3, 2.1e5", "r²SCAN+rVV10": "1.8e-3, 2.2e0, 7.5e3, 6.8e5", "RPBE": "6.0e-1, 2.3e2, 2.0e5, 8.8e6", "fastest_over_slowest": "4.8e3, 8.8e2, 1.3e2, 43"}}, "routes_in_PBEsol": {"barrier for hopping, in the easiest direction": "Routes of this height span the whole plane. On the corrected potential one of them has 1 move, of 2.7 Å, and advances by (0.0, 2.7) Å.", "barrier for exchange with a surface atom": "On the corrected potential the Pd atom that is pushed out ends 3.7 Å from where the adatom was."}, "sites_and_saddles_in_PBEsol": {"lowest site": {"place": "a fourfold hollow", "nearest_neighbours_A": "4 Pd at 2.48", "height_over_the_clean_slab's_outermost_atom_A": 1.49, "most_displaced_atom_of_the_slab": "Pd, by 0.08 Å", "adatom's_Bader_charge_e": 0.4, "adatom's_Hirshfeld_moment_muB": 0.0, "change_in_the_work_function_eV": -0.2, "atoms_around_the_adatom_A": "Zn 0.00 0.00 0.00; Pd -1.42 1.42 -1.45; Pd -1.42 -1.42 -1.45; Pd 1.42 1.42 -1.45; Pd 1.42 -1.42 -1.45; Pd 0.00 0.00 -3.34"}, "saddle of the hop": {"energy_over_the_lowest_site_eV": 0.78, "place": "a bridge", "nearest_neighbours_A": "2 Pd at 2.40", "height_over_the_clean_slab's_outermost_atom_A": 1.91, "most_displaced_atom_of_the_slab": "Pd, by 0.08 Å", "adatom's_Bader_charge_e": 0.36, "adatom's_Hirshfeld_moment_muB": 0.0, "change_in_the_work_function_eV": -0.36, "adatom's_rough_share_of_the_motion_along_the_path": 0.95, "atoms_around_the_adatom_A": "Zn 0.00 0.00 0.00; Pd -1.45 0.00 -1.91; Pd 1.45 0.00 -1.91; Pd -1.37 -2.74 -1.88; Pd -1.37 2.74 -1.88; Pd 1.37 2.74 -1.88; Pd 1.37 -2.74 -1.88; Pd 0.00 -1.37 -3.80; Pd 0.00 1.37 -3.80"}, "saddle of the exchange": {"energy_over_the_lowest_site_eV": 0.98, "nearest_neighbours_A": "3 Pd at 2.39, 1 Pd at 2.64, 1 Pd at 2.67", "height_over_the_clean_slab's_outermost_atom_A": 0.74, "most_displaced_atom_of_the_slab": "Pd, by 1.53 Å, with its neighbours 1 Zn at 2.39, 2 Pd at 2.50, 1 Pd at 2.83, 1 Pd at 2.86 Å", "adatom's_Bader_charge_e": 0.41, "adatom's_Hirshfeld_moment_muB": 0.0, "change_in_the_work_function_eV": -0.05, "adatom's_rough_share_of_the_motion_along_the_path": 0.47, "atoms_around_the_adatom_A": "Zn 0.00 0.00 0.00; Pd -1.68 -1.68 0.25; Pd -1.01 2.05 -0.72; Pd 2.05 -1.01 -0.72; Pd 0.46 0.46 -2.56; Pd 1.83 1.82 -0.68; Pd -2.23 0.51 -2.56; Pd 0.51 -2.23 -2.56; Pd -3.78 -0.75 -0.74; Pd -0.74 -3.78 -0.74; Pd -2.18 -2.18 -2.52; Pd 0.49 3.22 -2.65; Pd 3.22 0.49 -2.65"}, "end of the exchange": {"nearest_neighbours_A": "1 Pd at 2.48, 1 Pd at 2.60, 2 Pd at 2.65, 1 Pd at 2.68, 2 Pd at 2.70, 2 Pd at 2.87", "height_over_the_clean_slab's_outermost_atom_A": -0.06, "most_displaced_atom_of_the_slab": "Pd, by 2.38 Å, with its neighbours 1 Zn at 2.48, 2 Pd at 2.58, 1 Pd at 2.66 Å", "place": "in the place of the atom that it pushed out", "adatom's_Bader_charge_e": 0.48, "adatom's_Hirshfeld_moment_muB": 0.0, "change_in_the_work_function_eV": -0.21, "atoms_around_the_adatom_A": "Zn 0.00 0.00 0.00; Pd -1.31 -1.31 1.65; Pd 1.31 1.31 -1.82; Pd 1.31 -1.42 -1.81; Pd -1.42 1.31 -1.81; Pd -1.41 -1.41 -1.79; Pd -0.05 2.69 0.08; Pd 2.69 -0.05 0.08; Pd -2.87 0.00 0.06; Pd 0.00 -2.87 0.06; Pd -0.06 -0.06 -3.76; Pd 2.70 2.70 0.07; Pd -2.81 2.71 0.07; Pd 2.71 -2.81 0.07; Pd -2.82 -2.82 0.08"}}, "clean_surface": {"work_function_eV": {"PBEsol": 5.24, "r²SCAN+rVV10": 5.14, "RPBE": 4.89}, "top_layer's_d_band_centre_from_the_Fermi_level_eV": {"PBEsol": {"Pd": -1.73}}, "largest_Hirshfeld_moment_of_an_atom_muB": {"PBEsol": 0.0, "r²SCAN+rVV10": 0.47, "RPBE": 0.32}}, "free_atom": {"moment_muB": {"PBEsol": 0.0, "r²SCAN+rVV10": 0.0, "RPBE": 0.0}}, "notes_on_the_results": {"doubts": ["The clean slab is magnetic in r²SCAN+rVV10 (up to 0.47 μB on an atom) and RPBE (up to 0.32 μB on an atom), but not in PBEsol. That magnetism may be an error of the functional, which its values then carry."]}, "run_times": ["r²SCAN+rVV10 relaxation of a bulk metal in the DFT code (1 atoms): 9 s on 8 vCPUs (AMD EPYC).", "r²SCAN+rVV10 relaxation of a clean slab (80 atoms): 1,175 s on 16 vCPUs (AMD EPYC).", "PBEsol relaxation of a bulk metal in the DFT code (1 atoms): 7 s on 8 vCPUs (AMD EPYC).", "PBEsol relaxation of a clean slab, 2 runs (80 atoms): 53 to 284 s each on 16 vCPUs (AMD EPYC).", "search for sites and paths on the learned potential PET-MAD-S v1.6.0 (81 atoms): 169 s on 8 vCPUs (AMD EPYC).", "PBEsol single points that steer the search in the DFT code, 2 runs (81 atoms): 15 to 16 s each on one H100.", "search for sites and paths on the learned potential PET-MAD-S v1.6.0, corrected to the DFT points so far, 2 runs (81 atoms): 232 to 352 s each on 8 vCPUs (AMD EPYC, Intel Xeon).", "PBEsol points that settle a minimum, and its search for lower states, in the DFT code, 2 runs (81 atoms): 32 to 65 s each on one H100.", "PBEsol points that settle a saddle, and its search for lower states, in the DFT code, 2 runs (81 atoms): 32 to 43 s each on one H100.", "PBEsol single point of a clean slab, with the search for lower states, in the DFT code (80 atoms): 264 s on 16 vCPUs (AMD EPYC).", "PBEsol states of a free atom in the DFT code (1 atoms): 11 s on 8 vCPUs (AMD EPYC).", "PBEsol single points for the adatom's vibrations in the DFT code, 2 runs (81 atoms): 21 to 26 s each on one H100.", "r²SCAN+rVV10 single point of a clean slab, with the search for lower states, in the DFT code (80 atoms): 378 s on 16 vCPUs (AMD EPYC).", "r²SCAN+rVV10 states of a free atom in the DFT code (1 atoms): 23 s on 8 vCPUs (AMD EPYC).", "r²SCAN+rVV10 points that settle a minimum, and its search for lower states, in the DFT code (81 atoms): 46 s on one H100.", "r²SCAN+rVV10 points that settle a saddle, and its search for lower states, in the DFT code, 2 runs (81 atoms): 50 s each on one H100.", "RPBE relaxation of a bulk metal in the DFT code (1 atoms): 12 s on 8 vCPUs (AMD EPYC).", "RPBE relaxation of a clean slab, 2 runs (80 atoms): 61 to 484 s each on 16 vCPUs (AMD EPYC).", "RPBE single point of a clean slab, with the search for lower states, in the DFT code (80 atoms): 442 s on 16 vCPUs (AMD EPYC).", "RPBE states of a free atom in the DFT code (1 atoms): 7 s on 8 vCPUs (AMD EPYC).", "RPBE points that settle a minimum, and its search for lower states, in the DFT code (81 atoms): 43 s on one H100.", "RPBE points that settle a saddle, and its search for lower states, in the DFT code, 2 runs (81 atoms): 47 to 67 s each on one H100."]}